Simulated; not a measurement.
{"formula": "Hf", "space_group": "P6_3/mmc", "property": "sound speeds, the Debye temperature, and rough estimates of the thermal conductivity", "method": {"name": "Christoffel's equation for sound, starting from the crystal as relaxed in vdW-DF2", "program": "VASP 6.6.1", "run_in": "vdW-DF2", "by_quantity": ["Debye temperature, longitudinal speed of sound, transverse speed of sound: vdW-DF2, from the elastic constants"], "in_general": "The elastic constants, from strained cells in the ground state's own method, give the speeds and the Debye temperature. Cahill's model gives the conductivity of a glass, and Slack's formula a rough one for the crystal, with no scattering calculated and the anharmonicity guessed from Poisson's ratio. In our test on 51 measured crystals, with r²SCAN's elastic constants, Slack's was typically off by a factor of 2.6, either way. The ground state's own program gives the stresses. Our own scripts fit the elastic constants to them, and apply the published formulas."}, "structure": {"cell": {"a": 3.249, "c": 5.136}, "sites": [["Hf", "2c", "1/3", "2/3", 0.25]], "relaxed_in": "vdW-DF2", "starting_structure": "a measured one from the Crystallography Open Database"}, "values": {"longitudinal_sound_speed_of_a_polycrystal_in_km/s": 3.7, "shear_sound_speed_of_a_polycrystal_in_km/s": 2.02, "Debye_mean_of_the_sound_speeds_in_km/s": 2.25, "highest_sound_speed_in_any_direction_in_km/s": 3.82, "lowest_sound_speed_in_any_direction_in_km/s": 1.97, "acoustic_impedance_of_a_polycrystal_in_MRayl": 46.7, "Debye_temperature_from_the_elastic_constants_in_K": 234, "least_lattice_thermal_conductivity_at_300_K_by_Cahill's_model_in_W/(m_K)": 0.5, "lattice_thermal_conductivity_at_300_K_by_Slack's_formula_in_W/(m_K)": null}, "notes_on_the_results": {"notes": ["Sound, from the elastic constants by VASP's vdW-DF2: in a polycrystal 3.70 km/s lengthwise and 2.02 in shear, from a bulk modulus of 104 GPa, a shear modulus of 51.3 GPa and a density of 12.63 g/cm³. Its acoustic impedance is 46.7 MRayl.", "The three waves' speeds in km/s are 3.69, 2.02 and 1.97 along a; 3.82, 1.97 and 1.97 along c. Over all directions they range from 1.97 to 3.82.", "Debye temperature: 234 K, from a mean speed of 2.25 km/s, which is over the single crystal's directions and weights the slowest waves most.", "Cahill's model gives 0.50 W/(m K) at 300 K for the conductivity that its lattice would have as a glass, which is roughly the least that it could have.", "In vdW-DF2 it is a metal, whose electrons carry and scatter heat, so Slack's estimate is left out."]}, "run_times": {"this_calculation": ["The learned potential PET-OMat, finite-difference Hessian to precondition DFT's relaxation, 4 runs (2 atoms): 1 to 9 s each on 4 vCPUs (AMD EPYC), summing to 20 s.", "VASP, vdW-DF2 relaxation in a fixed cell for the elastic constants, 4 runs (2 atoms, 10,000 k-points): from 51 s (1 step) to 11 min (3 steps) on 16 vCPUs (AMD EPYC), summing to 21 min.", "Together these used 5.7 vCPU-hours."]}}